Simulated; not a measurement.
{"formula": "Sr3(AsO4)2", "space_group": "R-3m", "property": "phonon spectrum", "method": {"name": "harmonic phonons by finite displacements in r²SCAN", "program": "Our DFT code for the forces and phonopy 4.13 for the interpolation, with our own scripts for the force constants and sums", "known_error": "In our tests of r²SCAN, 11 of 136 crystals with a measured structure had an imaginary mode, and in 7 crystals whose lowest mode was at 20i to 73i cm⁻¹, VASP's lay within 9 cm⁻¹ of it."}, "notes": ["The force constants are from frozen waves at 4 distinct wavevectors, on a superlattice that is at least 11 Å across.", "The LO–TO splitting is from Born charges and ε∞ found by perturbation theory in our DFT code with r²SCAN.", "The optical frequencies at Γ are without the shift of the longitudinal modes.", "The zone's boundary is listed only where a wave doubles the cell.", "The dispersion's lines are in the reciprocal axes of the conventional cell, and run from Γ up to the wave that doubles the primitive cell. A point with * is interpolated, which is least sure for the lowest branches, and can make a real mode imaginary. At ζ = 0 the longitudinal modes have their shift for that direction.", "A negative frequency is an imaginary one.", "Wavevectors q are in the reciprocal axes of the conventional cell.", "The remaining notes are on the crystal's structure and ground state.", "The gap in r²SCAN is typically 20 to 30% too narrow, by our tests."], "caution": "Some of these results are doubtful; see the notes after them.", "structure": {"cell": {"a": 5.588, "c": 20.064}, "sites": [["Sr", "3a", 0, 0, 0], ["Sr", "6c", 0, 0, 0.2033], ["As", "6c", 0, 0, 0.4062], ["O", "6c", 0, 0, 0.3226], ["O", "18h", 0.1649, 0.8351, 0.5656]], "relaxed_in": "r²SCAN", "starting_structure": "a calculated one from the Materials Project"}, "values": {"has_imaginary_modes": true, "most_imaginary_frequency_cm-1": -40, "most_imaginary_at": "q = (0, 0, 3/2)", "highest_frequency_cm-1": 934, "optical_frequencies_at_gamma_cm-1": [-25, 32, 32, 97, 97, 102, 119, 119, 132, 133, 133, 172, 184, 184, 191, 191, 203, 207, 318, 318, 359, 359, 375, 375, 383, 397, 397, 486, 800, 800, 804, 804, 825, 840, 859, 876], "highest_longitudinal_frequency_at_gamma_cm-1": 934, "frequencies_at_zone_boundary_cm-1": {"q = (0, 0, 3/2)": [-40, -40, -32, 65, 65, 65, 65, 104, 124, 124, 128, 129, 129, 152, 168, 169, 169, 190, 195, 195, 218, 328, 328, 365, 365, 369, 369, 395, 395, 472, 481, 798, 798, 805, 805, 838, 845, 861, 934], "q = (0, 1/2, 1)": [35, 71, 79, 80, 88, 88, 90, 117, 132, 135, 137, 144, 156, 161, 179, 192, 193, 195, 197, 203, 224, 310, 342, 358, 358, 366, 383, 401, 420, 423, 464, 800, 805, 815, 817, 850, 850, 878, 882], "q = (1/2, 0, 1/2)": [37, 68, 74, 80, 85, 91, 106, 112, 123, 128, 138, 143, 149, 164, 186, 190, 196, 200, 202, 206, 221, 306, 315, 357, 365, 379, 395, 402, 405, 429, 461, 800, 806, 815, 817, 842, 857, 865, 887]}, "dispersion_cm-1": {"(ζ, 0, 0)": {"ζ = 0": [-25, 0, 0, 0, 32, 54, 97, 102, 119, 119, 132, 133, 133, 169, 172, 184, 184, 191, 203, 207, 225, 318, 318, 359, 368, 375, 383, 397, 397, 415, 486, 800, 800, 804, 825, 840, 859, 872, 876], "ζ = 3/4*": [18, 58, 60, 69, 71, 95, 97, 112, 115, 129, 137, 137, 146, 151, 171, 173, 180, 189, 201, 203, 219, 319, 325, 361, 368, 368, 380, 398, 399, 449, 473, 799, 805, 806, 823, 838, 849, 860, 909], "ζ = 1*": [-31, -30, -30, 45, 45, 81, 81, 100, 103, 124, 124, 130, 130, 146, 172, 172, 180, 189, 195, 195, 228, 326, 326, 363, 363, 372, 372, 396, 396, 467, 483, 799, 799, 805, 805, 838, 844, 860, 934], "ζ = 3/2": [35, 71, 79, 80, 88, 88, 90, 117, 132, 135, 137, 144, 156, 161, 179, 192, 193, 195, 197, 203, 224, 310, 342, 358, 358, 366, 383, 401, 420, 423, 464, 800, 805, 815, 817, 850, 850, 878, 882]}, "(ζ, ζ, 0)": {"ζ = 0": [-25, 0, 0, 0, 32, 54, 97, 102, 119, 119, 132, 133, 133, 169, 172, 184, 184, 191, 203, 207, 225, 318, 318, 359, 368, 375, 383, 397, 397, 415, 486, 800, 800, 804, 825, 840, 859, 872, 876], "ζ = 1/3*": [46, 55, 75, 95, 96, 104, 119, 119, 121, 134, 139, 144, 151, 161, 178, 182, 190, 196, 203, 213, 223, 312, 321, 356, 368, 371, 383, 407, 419, 424, 459, 802, 803, 817, 819, 848, 859, 870, 877], "ζ = 1/2": [35, 71, 79, 80, 88, 88, 90, 117, 132, 135, 137, 144, 156, 161, 179, 192, 193, 195, 197, 203, 224, 310, 342, 358, 358, 366, 383, 401, 420, 423, 464, 800, 805, 815, 817, 850, 850, 878, 882]}, "(0, 0, ζ)": {"ζ = 0": [-25, 0, 0, 0, 32, 32, 97, 97, 102, 119, 119, 132, 133, 133, 175, 184, 184, 191, 191, 207, 248, 318, 318, 359, 359, 375, 375, 397, 397, 459, 486, 800, 800, 804, 804, 840, 840, 859, 934], "ζ = 3/4*": [-29, -17, -17, 35, 35, 78, 87, 87, 103, 123, 123, 131, 131, 141, 175, 175, 180, 194, 194, 195, 235, 323, 323, 362, 362, 373, 373, 396, 396, 464, 484, 799, 799, 805, 805, 838, 844, 860, 934], "ζ = 3/2": [-40, -40, -32, 65, 65, 65, 65, 104, 124, 124, 128, 129, 129, 152, 168, 169, 169, 190, 195, 195, 218, 328, 328, 365, 365, 369, 369, 395, 395, 472, 481, 798, 798, 805, 805, 838, 845, 861, 934]}}, "density_of_states": {"bin_width_cm-1": 50, "percent_of_modes": [3, 13, 16, 15, 7, 0, 5, 12, 6, 3, 0, 0, 0, 0, 0, 1, 12, 6, 1], "percent_imaginary": 0.3}, "mean_frequency_cm-1": null, "zero_point_energy_meV_per_atom": null, "vibrational_entropy_J_per_K_mol_atoms": null, "isochoric_heat_capacity_J_per_K_mol_atoms": null}, "ground_state": {"method": "r²SCAN", "program": "our DFT code", "energy_above_hull_meV_per_atom": 0, "magnetic_order": "none"}, "notes_on_the_results": {"notes": ["There are imaginary modes at 2 of the 4 wavevectors that were calculated. The lowest calculated mode is 40i cm⁻¹ at q = (0, 0, 3/2). It has 57% of its kinetic energy on O and 36% on Sr, and moves the atoms mostly perpendicular to c. O moves furthest. So the crystal would distort at 0 K, unless zero-point motion prevents it. Heat can make such a structure stable, which harmonic phonons can't show.", "The sums over the modes don't count as values, since they need every mode to be real. With every imaginary mode, which is 0.3% of all, taken as a real one of the same size, the sums over the zone give a mean frequency of 342 cm⁻¹, a zero-point energy of 63.6 meV per atom, and at 298 K an entropy of 24.8 and a heat capacity of 19.3 J/(K·mol of atoms). The lowest gap in the spectrum runs from 248 to 306 cm⁻¹.", "The remaining notes are on the crystal's structure and ground state.", "Learned potentials relaxed some other structures of this formula and put them higher, and DFT didn't calculate them, so one may still be lower."]}, "run_times": {"this_property": ["Our DFT code, r²SCAN single point, 13 runs (13 atoms, 4×4×4 k-mesh): 8 to 36 s each on 4 vCPUs, summing to 4.7 min.", "Our DFT code, r²SCAN single point, 32 runs (26 atoms, 32 k-points): 7 to 17 s each on 16 vCPUs, summing to 6.4 min.", "Our DFT code, r²SCAN DFPT permittivity and Born charges with their ground state (13 atoms, 4×4×4 k-mesh, further k-points of its own for the field's response): 13 s on 16 vCPUs (AMD EPYC).", "phonopy, phonon spectrum and thermal properties from given force constants (13 atoms): 9 s on 4 vCPUs (Intel Xeon).", "phonopy, phonon density of states from given force constants (13 atoms): 5 s on 4 vCPUs (Intel Xeon).", "phonopy, phonon dispersion from given force constants (13 atoms): 1 s on 4 vCPUs (Intel Xeon).", "Together these used 2.1 vCPU-hours."]}}